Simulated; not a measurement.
{"formula": "Ba2EuSbO6", "space_group": "Fm-3m", "property": "the electronic and static permittivities, Born charges and optical vibrations at Γ", "method": {"name": "the dielectric response, starting from the crystal as relaxed in r²SCAN+rVV10", "program": "our DFT code", "run_in": "r²SCAN+rVV10, with HSE06's ε∞", "as_run": ["Our DFT code calculated the vibrations at Γ and the Born charges in r²SCAN+rVV10, from the forces and the Berry phases with atoms moved, for the relaxed crystal, in its magnetic order and averaged over that order's domains. Perturbation theory here doesn't take that functional with spin, so the electronic permittivity is HSE06's, on the same structure. In our tests HSE06's electronic permittivity was 5% below the measured one in MnO, but about two fifths above it in EuS."], "by_quantity": ["birefringence: HSE06, on the structure from r²SCAN+rVV10, of the electrons alone, at long wavelengths; in size", "electronic permittivity: HSE06, on the structure from r²SCAN+rVV10", "refractive index: HSE06, on the structure from r²SCAN+rVV10, of the electrons alone, at long wavelengths"], "in_general": "Perturbation theory gives the electronic permittivity and, except in most magnets, the Born charges. Where it can't take the ground state's functional, another stands in. Harmonic vibrations give the ions' part. Against measurements, r²SCAN's electronic permittivity was typically 5% off (HSE06's 2%), at worst 31% high or 66% low, and the top frequency 3%. Across 120 crystals, r²SCAN's static permittivity was typically 4% off below 20, and 21% above. Our DFT code gives the electrons' response and force constants. A repeat uses VASP. Our own scripts take slopes where runs give only forces or Berry phases, impose symmetry and sum rules, find the modes, and apply Gonze and Lee's formulas."}, "caution": "Some of these results are doubtful; see the notes after them.", "values": {"electronic_permittivity": "3.89 (in HSE06, on the structure from r²SCAN+rVV10)", "static_permittivity": null, "refractive_index": "1.971 (in HSE06, on the structure from r²SCAN+rVV10)", "birefringence": "0 (in HSE06, on the structure from r²SCAN+rVV10)", "lowest_optical_vibration_at_Γ_in_cm⁻¹": "-73 (in r²SCAN+rVV10)", "highest_vibration_at_Γ_without_the_longitudinal_shift_in_cm⁻¹": "759 (in r²SCAN+rVV10)", "highest_vibration_at_Γ_with_the_longitudinal_shift_in_cm⁻¹": 759}, "structure": {"cell": {"a": 8.485}, "sites": [["Ba", "8c", 0.25, 0.25, 0.25], ["Eu", "4a", 0, 0, 0], ["Sb", "4b", 0.5, 0.5, 0.5], ["O", "24e", 0.266, 0, 0]], "relaxed_in": "r²SCAN+rVV10", "starting_structure": "a measured one from the Crystallography Open Database"}, "notes_on_the_results": {"notes": ["Our DFT code calculated the vibrations at Γ and the Born charges in r²SCAN+rVV10, from the forces and the Berry phases with atoms moved, for the relaxed crystal, in its magnetic order and averaged over that order's domains. Perturbation theory here doesn't take that functional with spin, so the electronic permittivity is HSE06's, on the same structure. In our tests HSE06's electronic permittivity was 5% below the measured one in MnO, but about two fifths above it in EuS.", "Electronic permittivity ε∞, with the ions held: 3.89. Well below the gap and above the vibrations, the mean gives a refractive index of 1.971.", "Born charges in e, as means over directions: Ba +2.72, Eu +4.19, Sb +5.21, O −2.47 (principal values −3.51, −1.96 and −1.96).", "The static permittivity is too unsure to count as a result. A vibration at Γ is imaginary, at 73i cm⁻¹, so in r²SCAN+rVV10 the crystal would distort, unless zero-point motion or heat holds it. The ions' response holds only at a minimum. Moving the atoms along the vibration at 73i cm⁻¹ would lower the space group to I4/m, R-3 or C2/m, or further, depending on how its components are combined. As calculated, the static permittivity would be 23.7.", "Optical vibrations at Γ, without the longitudinal shift, in cm⁻¹: 73i (×3), 97 (×3), 101* (×3), 189* (×3), 222 (×3), 317* (×3), 362 (×3), 531 (×2), 620* (×3), 759. Those marked * are infrared-active. The lowest one's kinetic energy is 100% O, and the highest one's 100% O. With the field that a long polar wave brings, the polar vibrations reach 728 cm⁻¹ at most, so the highest frequency is still the 759 of one that isn't polar.", "For comparison, the crystal was relaxed again and calculated wholly in PBEsol, with a U of 8.8 eV on Eu, without dispersion forces. Its volume there is the same. That gives a mean electronic permittivity of 4.42 and no firm static one, with the lowest vibration at 98i cm⁻¹."], "on_the_method": {"caveats": ["The static permittivity is too unsure to count as a result. A vibration at Γ is imaginary, at 73i cm⁻¹, so in r²SCAN+rVV10 the crystal would distort, unless zero-point motion or heat holds it."]}}, "run_times": {"this_calculation": ["Our DFT code, r²SCAN+rVV10 finite-difference Γ-point phonons with their ground state (10 atoms, 7×7×7 k-mesh, spin-polarised): 3.4 min on 16 vCPUs (AMD EPYC).", "Our DFT code, r²SCAN+rVV10 single point with Berry-phase polarisation, 9 runs (10 atoms, 7×7×7 k-mesh, spin-polarised): 15 s to 4.0 min each on 16 vCPUs, summing to 17 min.", "Our DFT code, r²SCAN+rVV10 single point with Berry-phase polarisation, with its SCF unconverged (10 atoms, 7×7×7 k-mesh, spin-polarised): 3.3 min on 16 vCPUs (Intel Xeon).", "Our DFT code, HSE06 single point (10 atoms, 4×4×4 k-mesh, spin-polarised): 19 s on 16 vCPUs (AMD EPYC).", "Our DFT code, HSE06 DFPT permittivity and Born charges with their ground state (10 atoms, 4×4×4 k-mesh, spin-polarised): 7.2 min on 32 vCPUs (AMD EPYC).", "Our DFT code, PBEsol+U single point, 4 runs (10 atoms, spin-polarised): from 8 s (50 k-points, light settings) to 11 s (4×4×4 k-mesh) on 4 vCPUs (Intel Xeon), summing to 39 s.", "Our DFT code, PBEsol+U search for the lowest filling of the orbitals, 2 runs (10 atoms, 16 k-points, spin-polarised, light settings): 6 to 20 s each on 4 vCPUs (Intel Xeon).", "Our DFT code, PBEsol+U relaxation (10 atoms, 4×4×4 k-mesh, spin-polarised, 6 steps): 20 s on 4 vCPUs (Intel Xeon).", "Our DFT code, PBEsol+U relaxation (10 atoms, 7×7×7 k-mesh, spin-polarised, 2 steps): 6 s on 16 vCPUs (AMD EPYC).", "Our DFT code, PBEsol+U single point with band energies, 2 runs (10 atoms, 7×7×7 k-mesh, spin-polarised): 23 s (bands at 20 k-points) and 33 s (bands at 61 k-points) on 4 vCPUs (Intel Xeon).", "Our DFT code, PBEsol+U DFPT Γ-point phonons, permittivity and Born charges with their ground state (10 atoms, 4×4×4 k-mesh, 4×4×4 k-mesh for the field's response in a reduced basis, spin-polarised): 2.2 min on 16 vCPUs (AMD EPYC).", "Together these used 11 vCPU-hours."]}}